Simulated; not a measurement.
{"formula": "Ti5TaRu4", "space_group": "P4/mmm", "property": "Bader charges", "method": {"name": "r²SCAN, with Bader's analysis of the density", "program": "our DFT code", "known_error": "In our tests on over 100 crystals, our DFT code's and VASP's mean charges of an element differed by 0.01 e in the median, and by about 0.3 e at most, in perchlorates, where our DFT code's match a calculation with all the electrons."}, "notes": ["Sites are numbered by element in the order of the structure's list, and are given only where an element's atoms differ by 0.05 e or more.", "A Bader charge is not an oxidation state: in a salt it's usually smaller, and in an alloy it also counts how the atoms share the space.", "Our own script averages the atoms' charges, and gives any maximum of the density on a bond between two like atoms of a non-metal or metalloid to those atoms.", "Electrons between the atoms, as in an electride, count as an atom's unless the density has a maximum there.", "The values leave out spin–orbit coupling."], "structure": {"cell": {"a": 3.07, "c": 15.913}, "sites": [["Ti", "1a", 0, 0, 0], ["Ti", "2g", 0, 0, 0.1928], ["Ti", "2g", 0, 0, 0.3843], ["Ta", "1d", 0.5, 0.5, 0.5], ["Ru", "2h", 0.5, 0.5, 0.0963], ["Ru", "2h", 0.5, 0.5, 0.289]], "relaxed_in": "r²SCAN", "starting_structure": "a calculated one from the Alexandria database"}, "values": {"mean_charges_e": {"Ti": 1.34, "Ta": -0.75, "Ru": -1.49}, "charges_of_unlike_sites_e": {"Ti1": 1.45, "Ti2": 1.44, "Ti3": 1.19, "Ru1": -1.45, "Ru2": -1.53}, "mean_basin_volumes_Å3": {"Ti": 9.6, "Ta": 22.1, "Ru": 20.0}}, "ground_state": {"method": "r²SCAN", "program": "our DFT code", "energy_above_hull_meV_per_atom": 16, "magnetic_order": "none"}, "run_times": {"this_property": ["Our DFT code, r²SCAN single point with Bader charges (10 atoms, 576 k-points): 25 s on 4 vCPUs (AMD EPYC)."]}}